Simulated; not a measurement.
{"formula": "BiCrTiO6", "space_group": "P4_2nm", "property": "altermagnetism and spin splitting", "method": {"name": "r²SCAN+U (U = 1 eV on Cr and 1.4 eV on Ti)", "program": "dft", "known_error": "Its classing of a given order agreed with a second analysis for all 137 antiferromagnets in our tests, and r²SCAN overstated the largest splitting by 40% in the one metal that we set against photoemission (Yang et al., arXiv:2405.12575)."}, "notes": ["These values belong to the calculated collinear order, which may well not be the real one, and another order would have others.", "The remaining notes are on the crystal's structure and ground state.", "In our tests on oxides, the gap in r²SCAN with a U missed measured ones by 0.5 eV on average, and was about as often too wide as too narrow.", "r²SCAN+U can choose the wrong magnetic order, or give one to a crystal that really has none."], "caution": "Some of these results are doubtful; see the notes after them.", "values": {"is_altermagnet": true, "largest_spin_moment_within_a_sphere_μB": 2.39, "wave_type": "d", "mean_splitting_in_the_top_1_eV_of_filled_states_eV": 0.034, "mean_splitting_in_the_bottom_1_eV_of_empty_states_eV": 0.043, "largest_splitting_in_those_filled_states_eV": 0.157, "is_clearly_below_other_sorts_of_order": false, "best_other_order_less_best_altermagnet_meV_per_magnetic_atom": 0.0}, "structure": {"cell": {"a": 4.688, "c": 9.299}, "sites": [["Bi", "2a", 0, 0, 0], ["Cr", "2a", 0, 0, 0.3331], ["Ti", "2a", 0, 0, 0.6646], ["O", "4c", 0.1829, 0.1829, 0.5024], ["O", "4c", 0.1995, 0.1995, 0.8241], ["O", "4c", 0.2002, 0.2002, 0.1754]], "relaxed_in": "r²SCAN+U (U = 1 eV on Cr and 1.4 eV on Ti)", "starting_structure": "a calculated one from the Alexandria database"}, "ground_state": {"method": "r²SCAN+U", "program": "dft", "energy_above_hull_meV_per_atom": 96, "magnetic_order": "antiferromagnetic"}, "notes_on_the_results": {"notes": ["In the calculated order, spins are parallel out to 4.69 Å, and opposed in all of the Cr–Cr pairs at 5.71 Å and in none at 6.63 Å. The real crystal's pattern can be another.", "It is an altermagnet, of d-wave type. No translation or inversion takes one spin's atoms to the other's, but a fourfold screw rotation does. So the two spins' bands are split, with a sign that changes across two surfaces through Γ. Of the orders that were searched, the best that isn't an altermagnet lies within 1 meV per Cr of it, which is too close to rank. That compares the best order of each sort on the structure and k-points of the search's rougher runs, and so leaves out what each gains by relaxing. An order that alternates from cell to cell is no altermagnet. For each of the 5 distinct ways to double the cell, the one that is most like this order was also run, with no atom moved from this order's own relaxed structure. The lowest of those, which alternates across the (111) planes, lies within 1 meV per Cr of it, which is too close to rank. The energy that is given for the best other order counts the lowest of the doubled cells too.", "The splittings leave out spin–orbit coupling, and are between each band and the same band of the other spin at its k-point. A mean splitting is over a mesh of 1,009 k-points that is skewed to keep off the planes where symmetry allows no splitting. The largest splitting found in the top 1 eV of the filled states is 0.16 eV, between −0.36 and −0.20 eV from the valence top, at a point near k = (0.19, 0.19, 0.37). Bands are paired in order of energy, which understates a splitting where they cross. Here k is in the reciprocal axes of the conventional cell."]}, "run_times": {"this_property": ["r²SCAN+U single point with band energies (18 atoms, 192 k-points, bands at 504 k-points, spin-polarised): 1.7 min on 16 vCPUs (AMD EPYC).", "r²SCAN+U single point (18 atoms, 128 k-points, spin-polarised): 50 s on 4 vCPUs (AMD EPYC).", "r²SCAN+U single point, 5 runs (36 atoms, 64 k-points, spin-polarised): 23 to 57 s each on 16 vCPUs (AMD EPYC), summing to 3.8 min.", "Together these used 92 vCPU-minutes."]}}